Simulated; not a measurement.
{"formula": "TlMnBr4", "space_group": "P-1", "property": "electric field gradients and quadrupole couplings", "method": {"name": "r²SCAN+U+rVV10 (U = 1.7 eV on Mn)", "program": "dft", "known_error": "In our tests on 74 crystals, none a known magnet or with a U, 83 quadrupole couplings lay typically 10% from the measured ones, but small ones can be far off, and in four salts with nearly degenerate d orbitals Fe's Mössbauer splittings were mostly 1.6 to 3 times too large."}, "notes": ["The gradients are for atoms at rest. Vzz is the tensor's principal value of largest size. A coupling is the size of eQVzz/h, for the isotope's tabulated quadrupole moment Q (Stone, IAEA, INDC(NDS)-0833, 2021). A site's number counts its element's sites in the structure's order.", "Spin–orbit coupling is left out, which can move the gradients at and beside Tl. In our tests it moved some heavy elements' by next to nothing, and Bi's in Bi₂Se₃ by over half.", "We haven't compared a gradient at Tl with measurement, so the known error doesn't cover it.", "The gradients are those of the magnetic state, whose order, uneven filling of the orbitals or slight distortion can give a site a gradient or an asymmetry that the structure's symmetry forbids. Where it makes a site's atoms differ, the largest is given. An NQR line leaves out the hyperfine field of that order, which would split it.", "The remaining notes are on the crystal's structure and ground state.", "In our tests on five chlorides and bromides, the gap in r²SCAN with a U was up to 1.5 eV too narrow.", "r²SCAN+U+rVV10 can choose the wrong magnetic order, or give one to a crystal that really has none."], "caution": "The crystal's structure or ground state is in some doubt; see the notes after the results.", "values": {"sites": {"Tl": {"Vzz_1e21_V_per_m2": -12.8, "asymmetry": 0.08}, "Mn": {"Vzz_1e21_V_per_m2": 1.49, "asymmetry": 0.42, "isotope": "55Mn", "quadrupole_coupling_size_MHz": 11.9, "highest_NQR_line_MHz": 3.46}, "Br1": {"Vzz_1e21_V_per_m2": 28.1, "asymmetry": 0.47, "Vzz_axis": "towards a neighbouring Mn", "isotope": "79Br", "quadrupole_coupling_size_MHz": 210, "highest_NQR_line_MHz": 109}, "Br2": {"Vzz_1e21_V_per_m2": 32.4, "asymmetry": 0.31, "Vzz_axis": "towards a neighbouring Mn", "isotope": "79Br", "quadrupole_coupling_size_MHz": 242, "highest_NQR_line_MHz": 123}}}, "structure": {"cell": {"a": 3.959, "b": 6.2, "c": 8.161, "alpha": 110.97, "beta": 90.32, "gamma": 102.14}, "sites": [["Tl", "1a", 0, 0, 0], ["Mn", "1f", 0.5, 0, 0.5], ["Br", "2i", 0.1449, 0.2437, 0.4269], ["Br", "2i", 0.3988, 0.7151, 0.1904]], "relaxed_in": "r²SCAN+U+rVV10 (U = 1.7 eV on Mn)", "starting_structure": "a calculated one from the Alexandria database"}, "ground_state": {"method": "r²SCAN+U+rVV10", "program": "dft", "energy_above_hull_meV_per_atom": 120, "magnetic_order": "antiferromagnetic"}, "notes_on_the_results": {"notes": ["By Löwdin's projections, Br1's p orbital along the axis of Vzz holds 1.66 electrons, and the two across it 1.88 each on average; Br2's p orbital along the axis of Vzz holds 1.63 electrons, and the two across it 1.88 each on average. These counts move charge from anions to cations, so they compare only between sites with like neighbours, and to about 0.03 electron. In our tests such counts followed large changes of a gradient, but not always those of about 10%.", "The remaining notes are on the crystal's structure and ground state.", "The electrons with a U may settle in several states, and this is the lowest that a search found in this cell."]}, "run_times": {"this_property": ["r²SCAN+U+rVV10 single point with electric field gradients (12 atoms, 108 k-points, spin-polarised): 34 s on 16 vCPUs (Intel Xeon).", "r²SCAN+U+rVV10 single point (12 atoms, 108 k-points, spin-polarised): 38 s on 16 vCPUs (Intel Xeon).", "Together these used 19 vCPU-minutes."]}}